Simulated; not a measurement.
{"formula": "Ca2YWO6", "space_group": "P2_1/c", "property": "infrared spectrum", "method": {"name": "r²SCAN+U (U = 3 eV on W), from the harmonic vibrations at Γ and the Born charges, with those charges from Berry phases, and with the electronic permittivity in HSE06", "program": "dft", "known_error": "In our tests of r²SCAN on 200 measured infrared and Raman lines of 41 crystals, half of the frequencies were within 1.6% and nine in ten within 7%, soft ones worst, but no intensity was compared with a measurement; none of those tests was on a magnet."}, "notes": ["In our tests HSE06's electronic permittivity was 5% below the measured one in MnO, and 7 to 25% below PBEsol+U's in four oxides.", "By symmetry, the optical modes are 12Ag + 12Bg, seen in Raman spectra alone; and 17Au + 16Bu, seen in infrared spectra alone.", "Only a few kinds of bond are examined in naming a mode's motion, so it may also stretch others.", "The lines are at their harmonic, transverse frequencies. Stability away from Γ wasn't calculated. Intensities are areas, averaged over directions and for a mole of the formula as it's written. A relative one has the largest as 100, and is null where symmetry forbids the line. Brackets give the direction of the field that is absorbed. Only the main shares of the kinetic energy are given.", "The values leave out spin–orbit coupling.", "The remaining notes are on the crystal's structure and ground state.", "The gap in r²SCAN+U may be too narrow, but a U on Mo or W can also open a gap in a crystal that is really a metal.", "The magnetic orders were compared without spin–orbit coupling, which is strong on W, and can change which is lowest.", "r²SCAN+U can choose the wrong magnetic order, or give one to a crystal that really has none.", "A U can give moments to a compound with one d electron that really has none, as it does the metal SrVO₃, and VO₂, whose ions really pair."], "caution": "The crystal's structure or ground state is in some doubt; see the notes after the results.", "structure": {"cell": {"a": 5.567, "b": 5.792, "c": 9.861, "beta": 125.2}, "sites": [["Ca", "4e", 0.2396, 0.056, 0.7505], ["Y", "2a", 0, 0, 0], ["W", "2d", 0.5, 0, 0.5], ["O", "4e", 0.1644, 0.1759, 0.4495], ["O", "4e", 0.2572, 0.7092, 0.4363], ["O", "4e", 0.3773, 0.0488, 0.2654]], "relaxed_in": "r²SCAN+U (U = 3 eV on W)", "starting_structure": "a calculated one from the Alexandria database"}, "values": {"infrared_active_lines": 33, "strongest_line_cm-1": 559, "its_intensity_km_per_mol": 1137, "total_intensity_km_per_mol": 10781, "highest_polar_longitudinal_frequency_cm-1": 740, "lines": [{"frequency_cm-1": 83, "symmetry": "Bu (⊥ b)", "relative_intensity": 21, "raman_active": false, "kinetic_energy": "O 43%, W 31%", "motion": "shifts WO₆ groups"}, {"frequency_cm-1": 91, "symmetry": "Au (∥ b)", "relative_intensity": 2, "raman_active": false, "kinetic_energy": "W 56%, O 26%", "motion": "shifts WO₆ groups"}, {"frequency_cm-1": 115, "symmetry": "Au (∥ b)", "relative_intensity": 2, "raman_active": false, "kinetic_energy": "Y 43%, W 24%, Ca 21%"}, {"frequency_cm-1": 122, "symmetry": "Au (∥ b)", "relative_intensity": 6, "raman_active": false, "kinetic_energy": "W 47%, Ca 20%, O 18%"}, {"frequency_cm-1": 123, "symmetry": "Bu (⊥ b)", "relative_intensity": 10, "raman_active": false, "kinetic_energy": "Ca 45%, W 32%"}, {"frequency_cm-1": 131, "symmetry": "Ag", "relative_intensity": null, "raman_active": true, "kinetic_energy": "O 57%, Ca 43%"}, {"frequency_cm-1": 131, "symmetry": "Bu (⊥ b)", "relative_intensity": 23, "raman_active": false, "kinetic_energy": "Y 44%, Ca 30%"}, {"frequency_cm-1": 141, "symmetry": "Ag", "relative_intensity": null, "raman_active": true, "kinetic_energy": "Ca 58%, O 42%"}, {"frequency_cm-1": 146, "symmetry": "Bg", "relative_intensity": null, "raman_active": true, "kinetic_energy": "O 70%, Ca 30%", "motion": "turns WO₆ groups"}, {"frequency_cm-1": 164, "symmetry": "Au (∥ b)", "relative_intensity": 0, "raman_active": false, "kinetic_energy": "Ca 82%"}, {"frequency_cm-1": 174, "symmetry": "Bu (⊥ b)", "relative_intensity": 21, "raman_active": false, "kinetic_energy": "Ca 44%, O 31%, W 17%"}, {"frequency_cm-1": 179, "symmetry": "Au (∥ b)", "relative_intensity": 8, "raman_active": false, "kinetic_energy": "Y 56%, O 29%"}, {"frequency_cm-1": 179, "symmetry": "Ag", "relative_intensity": null, "raman_active": true, "kinetic_energy": "Ca 74%, O 26%"}, {"frequency_cm-1": 180, "symmetry": "Bg", "relative_intensity": null, "raman_active": true, "kinetic_energy": "Ca 84%, O 16%"}, {"frequency_cm-1": 195, "symmetry": "Au (∥ b)", "relative_intensity": 9, "raman_active": false, "kinetic_energy": "O 65%", "motion": "bends WO₆ groups"}, {"frequency_cm-1": 207, "symmetry": "Bu (⊥ b)", "relative_intensity": 61, "raman_active": false, "kinetic_energy": "Y 50%, O 24%, W 19%"}, {"frequency_cm-1": 208, "symmetry": "Au (∥ b)", "relative_intensity": 0, "raman_active": false, "kinetic_energy": "Ca 65%, W 20%"}, {"frequency_cm-1": 211, "symmetry": "Bg", "relative_intensity": null, "raman_active": true, "kinetic_energy": "Ca 53%, O 47%"}, {"frequency_cm-1": 218, "symmetry": "Bu (⊥ b)", "relative_intensity": 41, "raman_active": false, "kinetic_energy": "Y 63%, O 18%"}, {"frequency_cm-1": 221, "symmetry": "Bg", "relative_intensity": null, "raman_active": true, "kinetic_energy": "O 53%, Ca 47%"}, {"frequency_cm-1": 228, "symmetry": "Au (∥ b)", "relative_intensity": 23, "raman_active": false, "kinetic_energy": "Y 59%, O 27%"}, {"frequency_cm-1": 249, "symmetry": "Au (∥ b)", "relative_intensity": 26, "raman_active": false, "kinetic_energy": "O 79%", "motion": "bends WO₆ groups"}, {"frequency_cm-1": 253, "symmetry": "Ag", "relative_intensity": null, "raman_active": true, "kinetic_energy": "Ca 66%, O 34%"}, {"frequency_cm-1": 253, "symmetry": "Bg", "relative_intensity": null, "raman_active": true, "kinetic_energy": "Ca 53%, O 47%"}, {"frequency_cm-1": 256, "symmetry": "Bu (⊥ b)", "relative_intensity": 6, "raman_active": false, "kinetic_energy": "Ca 36%, O 28%, Y 19%"}, {"frequency_cm-1": 265, "symmetry": "Ag", "relative_intensity": null, "raman_active": true, "kinetic_energy": "O 74%, Ca 26%", "motion": "turns WO₆ groups"}, {"frequency_cm-1": 268, "symmetry": "Bu (⊥ b)", "relative_intensity": 10, "raman_active": false, "kinetic_energy": "O 40%, Ca 25%, W 24%"}, {"frequency_cm-1": 278, "symmetry": "Ag", "relative_intensity": null, "raman_active": true, "kinetic_energy": "O 75%, Ca 25%"}, {"frequency_cm-1": 292, "symmetry": "Au (∥ b)", "relative_intensity": 26, "raman_active": false, "kinetic_energy": "Ca 44%, O 34%, Y 16%"}, {"frequency_cm-1": 293, "symmetry": "Bu (⊥ b)", "relative_intensity": 1, "raman_active": false, "kinetic_energy": "O 46%, Ca 39%"}, {"frequency_cm-1": 303, "symmetry": "Bg", "relative_intensity": null, "raman_active": true, "kinetic_energy": "O 83%, Ca 17%", "motion": "turns WO₆ groups"}, {"frequency_cm-1": 315, "symmetry": "Au (∥ b)", "relative_intensity": 42, "raman_active": false, "kinetic_energy": "O 59%, W 19%", "motion": "bends WO₆ groups"}, {"frequency_cm-1": 325, "symmetry": "Bu (⊥ b)", "relative_intensity": 66, "raman_active": false, "kinetic_energy": "O 65%, Y 16%, W 15%", "motion": "bends WO₆ groups"}, {"frequency_cm-1": 331, "symmetry": "Au (∥ b)", "relative_intensity": 41, "raman_active": false, "kinetic_energy": "O 82%", "motion": "bends WO₆ groups"}, {"frequency_cm-1": 348, "symmetry": "Bu (⊥ b)", "relative_intensity": 62, "raman_active": false, "kinetic_energy": "O 69%", "motion": "bends WO₆ groups"}, {"frequency_cm-1": 349, "symmetry": "Bg", "relative_intensity": null, "raman_active": true, "kinetic_energy": "O 92%", "motion": "bends WO₆ groups"}, {"frequency_cm-1": 353, "symmetry": "Ag", "relative_intensity": null, "raman_active": true, "kinetic_energy": "O 94%", "motion": "turns WO₆ groups"}, {"frequency_cm-1": 369, "symmetry": "Bu (⊥ b)", "relative_intensity": 76, "raman_active": false, "kinetic_energy": "O 83%", "motion": "bends WO₆ groups"}, {"frequency_cm-1": 395, "symmetry": "Au (∥ b)", "relative_intensity": 11, "raman_active": false, "kinetic_energy": "O 74%", "motion": "bends WO₆ groups"}, {"frequency_cm-1": 396, "symmetry": "Ag", "relative_intensity": null, "raman_active": true, "kinetic_energy": "O 99%", "motion": "bends WO₆ groups"}, {"frequency_cm-1": 415, "symmetry": "Ag", "relative_intensity": null, "raman_active": true, "kinetic_energy": "O 100%", "motion": "bends WO₆ groups"}, {"frequency_cm-1": 415, "symmetry": "Bu (⊥ b)", "relative_intensity": 3, "raman_active": false, "kinetic_energy": "O 90%", "motion": "bends WO₆ groups"}, {"frequency_cm-1": 416, "symmetry": "Bg", "relative_intensity": null, "raman_active": true, "kinetic_energy": "O 95%", "motion": "bends WO₆ groups"}, {"frequency_cm-1": 443, "symmetry": "Au (∥ b)", "relative_intensity": 10, "raman_active": false, "kinetic_energy": "O 87%", "motion": "bends WO₆ groups"}, {"frequency_cm-1": 452, "symmetry": "Bg", "relative_intensity": null, "raman_active": true, "kinetic_energy": "O 99%", "motion": "bends WO₆ groups"}, {"frequency_cm-1": 499, "symmetry": "Bu (⊥ b)", "relative_intensity": 58, "raman_active": false, "kinetic_energy": "O 97%", "motion": "stretches W–O antisymmetrically"}, {"frequency_cm-1": 505, "symmetry": "Au (∥ b)", "relative_intensity": 40, "raman_active": false, "kinetic_energy": "O 95%", "motion": "stretches W–O antisymmetrically"}, {"frequency_cm-1": 513, "symmetry": "Bu (⊥ b)", "relative_intensity": 65, "raman_active": false, "kinetic_energy": "O 97%", "motion": "stretches W–O antisymmetrically"}, {"frequency_cm-1": 513, "symmetry": "Au (∥ b)", "relative_intensity": 57, "raman_active": false, "kinetic_energy": "O 93%", "motion": "stretches W–O antisymmetrically"}, {"frequency_cm-1": 547, "symmetry": "Ag", "relative_intensity": null, "raman_active": true, "kinetic_energy": "O 100%", "motion": "stretches W–O antisymmetrically"}, {"frequency_cm-1": 559, "symmetry": "Bu (⊥ b)", "relative_intensity": 100, "raman_active": false, "kinetic_energy": "O 95%", "motion": "stretches W–O antisymmetrically"}, {"frequency_cm-1": 563, "symmetry": "Au (∥ b)", "relative_intensity": 19, "raman_active": false, "kinetic_energy": "O 95%", "motion": "stretches W–O antisymmetrically"}, {"frequency_cm-1": 572, "symmetry": "Bg", "relative_intensity": null, "raman_active": true, "kinetic_energy": "O 99%", "motion": "stretches W–O antisymmetrically"}, {"frequency_cm-1": 585, "symmetry": "Ag", "relative_intensity": null, "raman_active": true, "kinetic_energy": "O 100%", "motion": "stretches W–O antisymmetrically"}, {"frequency_cm-1": 678, "symmetry": "Bg", "relative_intensity": null, "raman_active": true, "kinetic_energy": "O 98%", "motion": "stretches W–O antisymmetrically"}, {"frequency_cm-1": 776, "symmetry": "Bg", "relative_intensity": null, "raman_active": true, "kinetic_energy": "O 100%", "motion": "stretches W–O symmetrically"}, {"frequency_cm-1": 785, "symmetry": "Ag", "relative_intensity": null, "raman_active": true, "kinetic_energy": "O 100%", "motion": "stretches W–O symmetrically"}]}, "ground_state": {"method": "r²SCAN+U", "program": "dft", "energy_above_hull_meV_per_atom": 61, "magnetic_order": "ferromagnetic", "kind_of_order_is_decided_in_this_method": false}, "notes_on_the_results": {"notes": ["The Born charges, as means over directions and each element's atoms, are 2.42 for Ca, 4.40 for Y, 6.15 for W and −2.57 for O. A line's dipole needn't follow from the mean Born charges, since their principal values run from −4.39 to −1.56 for O.", "The remaining notes are on the crystal's structure and ground state.", "The lowest calculated mixture of competing phases rests on the fitted energy of W, with which that metal's compounds are usually off by 0.1 eV for each of its atoms, and seldom by over 0.3. Alloys and other metal-rich compounds of W are left out in r²SCAN+U, and one of them might lower the mixture.", "The magnetic order is undecided, since the lowest states are too close to rank with confidence.", "The gap depends on the order: in r²SCAN+U and on the same k-points, another state, with opposed spins and no net moment, has a gap that is 0.35 eV wider."]}, "run_times": {"this_property": ["r²SCAN+U finite-difference Γ-point phonons with their ground state (20 atoms, 96 k-points, spin-polarised): 11 min on 16 vCPUs (AMD EPYC).", "r²SCAN+U single point with Berry-phase polarisation, 31 runs (20 atoms, 245 k-points, spin-polarised): 30 s to 2.3 min each on 16 vCPUs, summing to 40 min.", "HSE06 single point (20 atoms, 36 k-points, spin-polarised): 5.8 min on 16 vCPUs (Intel Xeon).", "HSE06 DFPT permittivity and Born charges with their ground state (20 atoms, 36 k-points, further k-points of its own for the field's response, spin-polarised): 8.2 min on 32 vCPUs (Intel Xeon).", "Together these used 19 vCPU-hours."]}}